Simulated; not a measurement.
{"formula": "C16H8BrClF3NO", "space_group": "P-1", "property": "effective masses", "method": {"name": "r²SCAN+rVV10 without spin–orbit coupling or phonons, as the bare bands' conductivity masses, averaged over each edge's carriers at 300 K", "program": "The DFT code and BoltzTraP2 26.3.1"}, "notes": ["A carrier's mass is the harmonic mean over directions.", "The distance to the next band is the least at one k-point, among the states within 0.1 eV of the edge.", "Values are capped at 50 mₑ. A heavier mass is only rough, and the interpolation's noise can make it far too light.", "Coordinates of k are in the reciprocal axes of the conventional cell.", "The remaining notes are on the crystal's structure and ground state.", "In a crystal of molecules, the gap in r²SCAN+rVV10 was typically 35 to 45% narrower than by G₀W₀ in our tests."], "structure": {"cell": {"a": 7.334, "b": 8.713, "c": 11.655, "alpha": 80.77, "beta": 82.05, "gamma": 72.93}, "sites": [["C", "2i", 0.0326, 0.119, 0.2229], ["C", "2i", 0.0685, 0.7252, 0.8336], ["C", "2i", 0.0787, 0.9838, 0.1627], ["C", "2i", 0.0819, 0.1005, 0.337], ["C", "2i", 0.1633, 0.8313, 0.2172], ["C", "2i", 0.1685, 0.9477, 0.3913], ["C", "2i", 0.2021, 0.465, 0.8502], ["C", "2i", 0.205, 0.8133, 0.3324], ["C", "2i", 0.208, 0.5279, 0.9499], ["C", "2i", 0.2615, 0.3079, 0.8102], ["C", "2i", 0.2666, 0.2956, 0.6912], ["C", "2i", 0.2777, 0.647, 0.3952], ["C", "2i", 0.314, 0.1656, 0.8882], ["C", "2i", 0.3269, 0.146, 0.6508], ["C", "2i", 0.3739, 0.0156, 0.8484], ["C", "2i", 0.3815, 0.0072, 0.7298], ["H", "2i", 0.0442, 0.9992, 0.0737], ["H", "2i", 0.0508, 0.2053, 0.383], ["H", "2i", 0.1943, 0.7272, 0.1705], ["H", "2i", 0.2062, 0.9322, 0.4798], ["H", "2i", 0.2255, 0.4039, 0.6299], ["H", "2i", 0.3045, 0.1715, 0.9809], ["H", "2i", 0.3341, 0.1375, 0.5585], ["H", "2i", 0.4105, 0.9058, 0.9091], ["O", "2i", 0.1134, 0.5951, 0.7747], ["N", "2i", 0.1243, 0.6906, 0.9388], ["Br", "2i", 0.3148, 0.4209, 0.0872], ["Cl", "2i", 0.4583, 0.8195, 0.6793], ["F", "2i", 0.1332, 0.577, 0.4321], ["F", "2i", 0.3603, 0.6469, 0.4912], ["F", "2i", 0.4056, 0.5459, 0.3274]], "relaxed_in": "r²SCAN+rVV10", "starting_structure": "a measured one from the Crystallography Open Database"}, "values": {"electron_mass_mₑ": 11, "electron_masses_by_direction_mₑ": {"at 9° from c": 6.2, "at 13° from the normal to the ac plane": 11, "at 16° from a": 43}, "electron_density_of_states_mass_mₑ": 9.7, "effective_density_of_conduction_states_at_300_K_per_cm3": 7.6e+20, "conduction_bottom_at": "near k = (0.25, 0.37, 0.54)", "distance_to_the_next_conduction_band_eV": 0.0, "hole_mass_mₑ": 3.8, "hole_masses_by_direction_mₑ": {"along b": 2.0, "at 6° from the normal to the bc plane": 3.6, "normal to the ab plane": "over 50"}, "hole_density_of_states_mass_mₑ": 4.1, "effective_density_of_valence_states_at_300_K_per_cm3": 2.1e+20, "valence_top_at": "zone-boundary point k = (0.5, 0, 0.5)", "distance_to_the_next_valence_band_eV": 0.16}, "ground_state": {"method": "r²SCAN+rVV10", "program": "dft", "energy_above_hull_meV_per_atom": 292, "magnetic_order": "none"}, "notes_on_the_results": {"notes": ["Holes, whose edge lies at the zone-boundary point k = (0.5, 0, 0.5): 1.97 mₑ along b, 3.61 at 6° from the normal to the bc plane and 360 normal to the ab plane, with a harmonic mean of 3.81. Their density-of-states mass, with all bands and valleys, is 4.08 mₑ. At the edge's own wavevector, the next band lies 0.31 eV lower. Among the states within 0.1 eV of the edge, that vertical distance falls to about 0.16 eV."], "on_the_method": {"known_error": "We have no test on crystals of molecules or on bands as narrow as its electrons' and holes', whose masses depend strongly on the functional, and whose real carriers often hop as small polarons."}}, "run_times": {"this_property": ["r²SCAN+rVV10 single point with band energies, 5 runs (62 atoms, 18 k-points): from 12 s (bands at 1 k-point) to 2.1 min (bands at 320 k-points) on 16 vCPUs (Intel Xeon), summing to 6.4 min.", "BoltzTraP2, band interpolation and Boltzmann transport (62 atoms, 4 bands, 295 irreducible k-points): 2 s on 4 vCPUs (AMD EPYC).", "Together these used 1.7 vCPU-hours."]}}